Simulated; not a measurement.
{"formula": "Yb5Au3", "space_group": "I4/mcm", "property": "orbital make-up of the electronic states", "method": {"name": "r²SCAN, with Löwdin's projections of the states", "program": "our DFT code", "known_error": "In our tests on 61 crystals, our DFT code and VASP agreed within 0.05 eV on a centre and 1 point on a share nine times in ten, but another choice of orbitals often changes a share by 10 to 60% of itself, and typically moves a centre by 0.1 eV, or by 0.3 for an early metal's d and 0.7 for a metal's p."}, "notes": ["Our DFT code projects the states on free atoms' orbitals, made orthogonal by Löwdin's method, and our own script averages over energy, so counts and shares are approximate.", "A shell's centre is the mean energy of the middle 80% of its filled states, over all its element's atoms, and its marks are the means around their 10% and 90% points. Its count includes its share of the bonds, so a formally empty shell has one too.", "Energies are from the Fermi level, and states are counted down to −12 eV, or −17 for Yb 5d. A shell may have gaps between its marks, so its centre is a mean and needn't be a level. Weight in a distant band can pull a mark far out, and the centre too.", "Densities of states are of both spins, and are converged to about 5%, except beside narrow peaks and in dips. Those at the Fermi level are averaged over about 0.1 eV, so beside a steep edge they take in its tail.", "The rest of the states lies in shells that aren't named, such as most elements' outer s, or in no orbital, as between the atoms. Most metals' empty p shells aren't projected on, so their neighbours' counts and shares take in part of that weight.", "The d shell of Yb is wide enough to take in part of the neighbours' states, so its weight in the filled states and at the Fermi level can be too high.", "These states are calculated without spin–orbit coupling, which would split Au 5d and Yb 4f.", "The remaining notes are on the crystal's structure and ground state.", "r²SCAN binds trivalent Yb too weakly, by about 0.6 eV for each Yb atom beyond its usual error, and divalent YbCl₂ by 0.4, in our tests against measurement. It also puts Yb's filled 4f levels too high, which narrows the gap of a compound of divalent Yb or closes it."], "caution": "The crystal's structure or ground state is in some doubt; see the notes after the results.", "structure": {"cell": {"a": 7.677, "c": 14.061}, "sites": [["Yb", "4c", 0, 0, 0], ["Yb", "16l", 0.1674, 0.6674, 0.1457], ["Au", "4a", 0, 0, 0.25], ["Au", "8h", 0.3679, 0.8679, 0]], "relaxed_in": "r²SCAN", "starting_structure": "a measured one from the Crystallography Open Database"}, "values": {"filled_shells": {"Yb 5d": {"electrons_per_atom": 1.7, "centre_eV": -2.58, "lower_mark_eV": -5.6, "upper_mark_eV": -0.3}, "Yb 4f": {"electrons_per_atom": 13.8, "centre_eV": -0.34, "lower_mark_eV": -0.4, "upper_mark_eV": -0.3}, "Au 5d": {"electrons_per_atom": 9.6, "centre_eV": -5.09, "lower_mark_eV": -5.8, "upper_mark_eV": -4.5}}, "states_at_the_fermi_level_per_eV_per_atom": 0.88, "mean_states_per_eV_per_atom_in_ranges_from_the_fermi_level": {"−1.5 to 0 eV": 6.16, "−0.3 to 0 eV": 8.48, "0 to 0.3 eV": 0.67, "0 to 1.5 eV": 0.92}, "shares_at_the_fermi_level_percent": {"Yb 4f": 44, "Yb 5d": 40, "Au 5d": 2, "the rest": 14}, "states_at_the_fermi_level_per_eV_per_atom_of_its_element": {"Yb 5d": 0.56, "Yb 4f": 0.62, "Au 5d": 0.056}}, "ground_state": {"method": "r²SCAN", "program": "our DFT code", "energy_above_hull_meV_per_atom": 0, "magnetic_order": "none"}, "notes_on_the_results": {"notes": ["Within 1.5 eV of the Fermi level the density of states, per eV and atom and averaged over about 0.1 eV, is highest (35.96) at −0.35 eV. It stays above half of that from −0.47 to −0.23 eV. Within 1.5 eV of the Fermi level it is lowest (0.18) at the upper end of that range.", "The remaining notes are on the crystal's structure and ground state.", "Spin–orbit coupling takes the ground state's density of states at the Fermi level from 0.88 to 2.34 per eV per atom. So large a change may come from a sharp peak, and is then unreliable."]}, "run_times": {"this_property": ["Our DFT code, r²SCAN single point with density of states (16 atoms, 6×6×6 k-mesh, 10×10×10 k-mesh for the density of states): 91 s on 16 vCPUs (AMD EPYC)."]}}